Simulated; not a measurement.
{"property": "XPS core-level shifts at a defect", "host": "zircon, ZrSiO₄", "formula": "ZrSiO4", "space_group": "I4_1/amd", "defect": "Y on a site of Zr next to a vacancy of O", "symbol": "Y_Zr–v_O(-1)", "charge": -1, "series": ["Core-level shifts of Y in zircon, ZrSiO₄", "Core-level shifts of the host's atoms around a guest on a site of Zr next to a vacancy of O in zircon, ZrSiO₄"], "method": "Every value is calculated by DFT, and not measured, in the plane-wave PAW program VASP 6.6.1. The cell has 180 sites, on a lattice from r²SCAN in our DFT code, with one mean-value k-point, a cutoff of 410 eV and the PAW files O, Si_GW, Y_sv and Zr_sv. The start is the lowest state of this charge in an earlier search of many sites, shapes and spins, in r²SCAN and HSE06. Its relaxation is in the meta-GGA r²SCAN, as a closed shell. That state's bonds, charges and core levels are used to choose at most three atoms, within 5.5 Å of the defect. On that structure, r²SCAN, the screened hybrid HSE06 and the GGA PBEsol give each one's binding energy as the difference of two total energies (ΔSCF), without and with a whole core hole. Its electron leaves the cell, the valence electrons relax, and the atoms and the other core electrons are held. The hole has no spin, and there is no spin–orbit coupling. Such an energy holds a constant of the PAW file, so only its shift is given, from a reference in the same supercell. Our own code aligns each cell with the perfect one by its far atoms' core levels, and takes out the potential of a charged defect's images, as Kumagai and Oba's point charges (Phys. Rev. B 89, 195205) in the crystal's calculated static permittivity. Bader charges are from critic2, with the smooth valence density summed in the whole density's basins, so they can differ from all-electron ones. The warm-ups start from neutral atoms' density, which in a charged cell draws a harmless warning from VASP's mixer (BRMIX).", "definitions": "A positive shift is to a higher binding energy. It's that between two peaks of one sample, with one Fermi level, in the limit of few defects. A defect that moves the Fermi level also moves all the peaks together, which isn't counted. A charged defect's own potential is counted, with no screening by free carriers or by a nearby defect of the other sign. The initial-state part is from the Kohn–Sham core level in the ground state, and the screening part is the rest, which is negative where the electrons screen the hole better than at the reference. The final state is the one that an SCF with a closed shell reached, and there are no satellites, widths or intensities. Few atoms lie beside a dilute defect, so a shift doesn't show that its peak could be seen. A small v is a vacancy.", "lab_check": "This method missed its lab check, whose mark was a mean miss of 25%. On 36 shifts of a host's atom with one or two known bonds changed, r²SCAN's mean miss was 0.63 eV, or 56% of the measured shifts' mean size (59% in HSE06 and 52% in PBEsol). Of the 34 that were measured at 0.3 eV or more, it gave 33 the right sign and 1 almost no shift, but it gave the smaller shift of Si–H in silicon the wrong sign. All are lines of O, C, Si, Ge or As, so no metal's line was checked, and none was measured at a lone defect in a bulk crystal. They are of the same bond at a surface, at an interface or in a film, where its strain, screening and charge differ. Our shift was too large in 13 of the 14 where our defect was charged (mostly O–H), and too small in 15 of the 22 where it was neutral. On 6 shifts between two forms of a guest, mostly in heavily doped or implanted samples, r²SCAN's mean miss was 2.55 eV (89%), with every sign right. Most of that miss is from two shifts in SiO₂ between forms of opposite charge, which it made about 2.5 times too large.", "known_error": "In our tests in r²SCAN, a cell about twice as large moved 35 shifts at 16 charged defects by a mean 0.02 eV (1.5% of their mean size) and at most 0.08, and 12 shifts at 6 neutral ones by a mean 0.04 eV (6%) and at most 0.15, at a deep defect in silicon. A cutoff of 600 eV with harder PAW files for the light elements moved 20 shifts by a mean 0.01 eV (0.7%). Like atoms' core levels in the perfect cells differ by up to 0.04 eV, and mostly by under 0.01, so a shift of under 0.1 eV means little. Searching 61 defects again, with three times the random moves, found a lower state at 7 of their 183 stable charges (4%).", "notes": ["Any electrons in the empty site are counted in its neighbours' Bader charges, and can be shared out unevenly among like atoms, so only their sum is reliable.", "In our tests on a few gas molecules, the frozen core of this PAW file for Si made Si 2p shifts about 10% larger than all-electron ΔSCF's in PySCF with bonds to F or Cl, and about 20% with bonds to O."], "lines": [{"line": "Y 3d", "atom": "Y1", "which": "the defect's own Y", "neighbours_in_r²SCAN": "7 O at 2.23 to 2.39 Å", "Bader_charge_in_r²SCAN_e": 2.25, "against": "the line of Y_Zr(-1) in the same crystal", "shift_eV": {"r²SCAN": 0.11, "HSE06": 0.12, "PBEsol": 0.1}, "agreement_between_methods": "The three methods don't settle the sign, as at least one is within 0.1 eV of zero. They span 0.02 eV, or 18% of their mean size.", "parts_in_r²SCAN_eV": {"initial_state": 0.35, "screening": -0.24}, "alignment_and_images_included_in_r²SCAN_eV": -0.02, "reference_sites_in_r²SCAN": [{"neighbours": "8 O at 2.23 to 2.38 Å", "Bader_charge_e": 2.3}]}, {"line": "O 1s", "atom": "O5", "which": "the O whose bonds the defect changes most, or one of several such, which is on or near a site of its own, 2.2 Å from the nearest part of the defect", "neighbours_in_r²SCAN": "1 Si at 1.61 Å, 1 Zr at 2.20 Å and 1 Y at 2.24 Å", "Bader_charge_in_r²SCAN_e": -1.5, "against": "the line of O in the perfect crystal", "shift_eV": {"r²SCAN": -0.57, "HSE06": -0.6, "PBEsol": -0.56}, "agreement_between_methods": "The three methods agree on the sign. They span 0.04 eV, or 7% of their mean size.", "parts_in_r²SCAN_eV": {"initial_state": -0.66, "screening": 0.09}, "alignment_and_images_included_in_r²SCAN_eV": -0.31, "reference_sites_in_r²SCAN": [{"neighbours": "1 Si at 1.62 Å and 2 Zr at 2.13 to 2.28 Å", "Bader_charge_e": -1.48}]}, {"line": "Si 2p", "atom": "Si2", "which": "the Si whose bonds the defect changes most, or one of several such, which is on or near a site of its own, 1.4 Å from the nearest part of the defect", "neighbours_in_r²SCAN": "3 O at 1.67 to 1.69 Å", "Bader_charge_in_r²SCAN_e": 1.86, "against": "the line of Si in the perfect crystal", "shift_eV": {"r²SCAN": -1.51, "HSE06": -1.48, "PBEsol": -1.31}, "agreement_between_methods": "The three methods agree on the sign. They span 0.20 eV, or 14% of their mean size.", "parts_in_r²SCAN_eV": {"initial_state": -0.89, "screening": -0.62}, "alignment_and_images_included_in_r²SCAN_eV": -0.32, "reference_sites_in_r²SCAN": [{"neighbours": "4 O at 1.62 Å", "Bader_charge_e": 3.19}]}], "structure_in_r²SCAN": {"shape": "One Y lies on an 8-fold site of Zr, with 7 O at 2.23 to 2.39 Å. A 3-fold site of O is empty, 2.08 Å from the Y.", "largest_force_eV_per_Å": 0.03, "triplet_above_the_closed_shell_at_this_structure_and_k_point_eV": 3.11, "nearest_and_most_shifted_atoms": {"columns": "atom, x, y and z (Å from the defect's middle), Bader charge (e), and initial-state shift (eV; O 1s, Si 2p, Y 3d and Zr 3d) from its own site in the perfect crystal, or for one of the defect's own atoms from its reference", "rows": ["Y1 0.000 -1.023 -0.196 +2.25 +0.35", "Si2 0.000 2.067 1.152 +1.86 -0.89", "O3 -2.186 -1.050 -0.624 -1.51 -0.66", "O4 2.187 -1.051 -0.623 -1.51 -0.66", "O5 -0.002 -3.231 0.178 -1.50 -0.66", "Zr6 0.000 2.282 -1.735 +2.64 -0.45", "O7 0.002 0.220 -2.172 -1.52 -0.38", "O8 1.261 -1.056 1.787 -1.51 -0.52", "O9 -1.261 -1.056 1.787 -1.51 -0.52", "O10 0.003 -2.301 -2.220 -1.50 -0.59", "O11 -0.001 3.436 0.190 -1.49 -0.39", "O12 -1.210 2.220 2.317 -1.47 -0.45", "O13 1.209 2.221 2.318 -1.47 -0.43", "O14 2.087 2.221 -1.299 -1.49 -0.15", "O15 -2.089 2.220 -1.300 -1.49 -0.14", "Si16 0.000 -1.070 2.796 +3.19 -0.41"]}, "references": {"Y_Zr(-1)": "One Y lies on an 8-fold site of Zr, with 8 O at 2.23 to 2.38 Å."}, "primitive_cell_Å": ["3.3114 3.3114 2.9940", "-3.3114 -3.3114 2.9940", "3.3114 -3.3114 -2.9940"], "supercell_matrix": [[-3, -2, -2], [2, 0, -1], [0, -1, 2]], "nearest_image_Å": 13.8}, "run_times": ["r²SCAN relaxation in VASP, with core levels and a triplet's single point, 2 runs (179 to 180 atoms): 951 to 1,241 s each on 16 vCPUs (AMD EPYC, Intel Xeon).", "r²SCAN relaxation of the perfect cell in VASP, with core levels (180 atoms): 726 s on 16 vCPUs (AMD EPYC).", "r²SCAN single point in VASP, and its Bader charges in critic2, 3 runs (179 to 180 atoms): 317 to 495 s each on 16 vCPUs (AMD EPYC, Intel Xeon).", "r²SCAN single points without a core hole and with each, in VASP, from a semilocal warm-up, 4 runs (179 to 180 atoms): 454 to 1,302 s each on 16 vCPUs (AMD EPYC).", "HSE06 single point without a core hole, in VASP, from a semilocal warm-up, 3 runs (179 to 180 atoms): 1,585 to 2,620 s each on 16 vCPUs (AMD EPYC, Intel Xeon).", "HSE06 single point with a core hole, in VASP, from a semilocal warm-up, 6 runs (179 to 180 atoms): 1,382 to 2,508 s each on 16 vCPUs (AMD EPYC, Intel Xeon).", "PBEsol single points without a core hole and with each, in VASP, from a semilocal warm-up, 4 runs (179 to 180 atoms): 409 to 707 s each on 16 vCPUs (AMD EPYC, Intel Xeon).", "PBEsol single point without a core hole, in VASP, from a semilocal warm-up (180 atoms): 254 s on 16 vCPUs (AMD EPYC)."]}